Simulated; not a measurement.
{"formula": "V2GeC", "space_group": "P6_3/mmc", "property": "relaxed structure and ground state", "method": {"name": "vdW-DF2", "program": "VASP 6.6.1", "in_general": "The crystal is relaxed with density functional theory in VASP, a plane-wave PAW code, using vdW-DF2, a nonlocal van der Waals functional, with spin. DFT starts from a learned potential's guess (PET-MAD or PET-OMat) where that lies near the starting structure, and from the starting structure too where the guess goes far. A few collinear magnetic orders are tried wherever a moment survives, and the relaxation keeps the starting symmetry unless such an order lowers it. All this is at 0 K, for perfectly ordered crystals, without zero-point energy, spin–orbit coupling or a Hubbard U. VASP gives the energies, forces and stresses, and our own optimiser moves the atoms and the cell, with the stress corrected for the finite cutoff."}, "values": {"volume_Å3_per_atom": 12.8, "density_g_per_cm3": 6.05, "formation_energy_eV_per_atom": -0.292, "band_gap_eV": 0.0, "magnetic_order": "none"}, "structure": {"cell": {"a": 3.099, "c": 12.307}, "sites": [["V", "4f", "1/3", "2/3", 0.5863], ["Ge", "2c", "1/3", "2/3", 0.25], ["C", "2a", 0, 0, 0]], "relaxed_in": "vdW-DF2", "starting_structure": "a calculated one from the Materials Project", "before_relaxation": {"space_group": "P6_3/mmc", "cell": {"a": 3.005, "c": 12.024}, "sites": [["V", "4f", "1/3", "2/3", 0.5892], ["Ge", "2c", "1/3", "2/3", 0.25], ["C", "2a", 0, 0, 0]]}}, "notes_on_the_results": {"notes": ["Relaxed V₂GeC: space group P6_3/mmc, 8 atoms in the primitive cell, 12.80 Å³ per atom, 6.05 g/cm³", "Neighbours: V has 3 C at 2.08 Å, 3 Ge at 2.69 Å and 9 V (3 at 2.78 and 6 at 3.10 Å). Ge has 6 V at 2.69 Å and 6 Ge at 3.10 Å. C has 6 V at 2.08 Å [CV₆ octahedron, angles 84 to 96°].", "Formation energy: −0.292 eV per atom, from bcc V (space group Im-3m), Ge (space group Fd-3m) and graphite (space group P6_3/mmc).", "Magnetism: no moments. No lower state came from starting with parallel or opposed spins.", "Band gap (vdW-DF2): none, so it is a metal. The density of states at the Fermi level, averaged over about 0.1 eV, is 0.71 per eV per atom."]}, "run_times": {"this_calculation": ["VASP, vdW-DF2 single point, 9 runs (8 atoms): from 31 s (300 k-points, light settings) to 93 s (300 k-points, spin-polarised, light settings) on 16 vCPUs, summing to 10 min.", "VASP, vdW-DF2 single point, 2 runs (16 atoms, 150 k-points, spin-polarised, light settings): 4.3 to 4.6 min each on 32 vCPUs.", "The learned potential PET-OMat, finite-difference Hessian to precondition DFT's relaxation, 2 runs (8 atoms): 8 to 9 s each on 4 vCPUs (Intel Xeon).", "VASP, vdW-DF2 relaxation, 2 runs (8 atoms): 4.2 min (300 k-points, 4 steps) and 6.8 min (676 k-points, 3 steps) on 16 vCPUs (AMD EPYC).", "VASP, vdW-DF2 single point with band energies (8 atoms, 676 k-points, bands at 123 k-points): 3.6 min on 16 vCPUs (AMD EPYC).", "Together these used 11 vCPU-hours."]}}